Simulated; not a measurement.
{"formula": "RbFeBr4", "space_group": "P2_1/m", "property": "effective masses", "method": {"name": "r²SCAN+U+rVV10 without spin–orbit coupling or phonons, as the bare bands' conductivity masses, averaged over each edge's carriers at 300 K", "program": "The DFT code and BoltzTraP2 26.3.1"}, "notes": ["A carrier's mass is the harmonic mean over directions.", "The distance to the next band is the least at one k-point, among the states within 0.1 eV of the edge.", "The moments are held in their order, which a real crystal may have lost at 300 K. Another order, even of nearly the same energy, can halve or double a heavy mass.", "Values are capped at 50 mₑ. A heavier mass is only rough, and the interpolation's noise can make it far too light.", "These masses can depend strongly on the U, and with the same U two codes differed by a quarter in one of our tests. Real carriers in such a crystal may hop as small polarons, which are left out.", "Coordinates of k are in the reciprocal axes of the conventional cell.", "The remaining notes are on the crystal's structure and ground state.", "In our tests on five chlorides and bromides, the gap in r²SCAN with a U was up to 1.5 eV too narrow.", "r²SCAN+U+rVV10 can choose the wrong magnetic order, or give one to a crystal that really has none."], "caution": "Some of these results are doubtful; see the notes after them.", "values": {"electron_mass_mₑ": "over 50", "electron_masses_by_direction_mₑ": {"at 18° from [10−1]": 37, "at 17° from [101]": "over 50", "along b": "over 50"}, "electron_density_of_states_mass_mₑ": 28, "effective_density_of_conduction_states_at_300_K_per_cm3": 3.7e+21, "conduction_bottom_at": "zone-boundary point k = (0.5, 0, 0)", "distance_to_the_next_conduction_band_of_its_spin_eV": 0.0, "hole_mass_mₑ": 2.9, "hole_masses_by_direction_mₑ": {"at 2° from a": 1.5, "along b": 4.9, "at 2° from the normal to the ab plane": 6.4}, "hole_density_of_states_mass_mₑ": 3.0, "effective_density_of_valence_states_at_300_K_per_cm3": 1.3e+20, "valence_top_at": "zone-boundary point k = (0, 0.5, 0)", "distance_to_the_next_valence_band_of_its_spin_eV": 0.08}, "structure": {"cell": {"a": 6.681, "b": 9.994, "c": 6.736, "beta": 99.4}, "sites": [["Rb", "2e", 0.0801, 0.25, 0.217], ["Fe", "2e", 0.5763, 0.25, 0.7162], ["Br", "2e", 0.2257, 0.25, 0.734], ["Br", "2e", 0.6098, 0.25, 0.3738], ["Br", "4f", 0.267, 0.5611, 0.1181]], "relaxed_in": "r²SCAN+U+rVV10 (U = 2.5 eV on Fe)", "starting_structure": "a calculated one from the Alexandria database"}, "ground_state": {"method": "r²SCAN+U+rVV10", "program": "dft", "energy_above_hull_meV_per_atom": 24, "magnetic_order": "antiferromagnetic"}, "notes_on_the_results": {"notes": ["Electrons, whose edge lies at the zone-boundary point k = (0.5, 0, 0): 37.0 mₑ at 18° from [10−1], 100 at 17° from [101] and 170 along b, with a harmonic mean of 70. Their density-of-states mass, with all bands and valleys, is 27.8 mₑ. At the edge's own wavevector, the next band of its spin lies 0.03 eV higher. Among the states within 0.1 eV of the edge, that vertical distance falls to zero.", "HSE06 puts the conduction bottom at zone-boundary point k = (0.5, 0.5, −0.5), so the electrons' masses may differ from these.", "The remaining notes are on the crystal's structure and ground state.", "The crystal's relaxation moved far from the starting structure.", "Another structure of this formula, one from our own calculations in space group P2_1/c, lies 15 meV per atom below the crystal."], "on_the_method": {"known_error": "We have no test on magnets or on bands as narrow as its electrons', whose masses depend strongly on the functional and the U, and whose real carriers often hop as small polarons."}}, "run_times": {"this_property": ["r²SCAN+U+rVV10 single point with band energies, 5 runs (12 atoms, 90 k-points, spin-polarised): from 25 s (bands at 199 k-points) to 2.4 min (bands at 320 k-points) on 16 vCPUs, summing to 6.8 min.", "BoltzTraP2, band interpolation and Boltzmann transport (12 atoms, 22 bands, 476 irreducible k-points): 7 s on 4 vCPUs (AMD EPYC).", "Together these used 1.8 vCPU-hours."]}}